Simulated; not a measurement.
{"formula": "FeNi2Zn", "space_group": "Cmmm", "property": "band gap", "method": {"name": "HSE06, without phonons or spin–orbit coupling", "program": "dft", "known_error": "In our tests HSE06 closed several narrow gaps, of up to 0.3 eV, and an optical one of 0.75 eV. A zero can also be false where the real crystal has a lower symmetry."}, "notes": ["The remaining notes are on the crystal's structure and ground state.", "r²SCAN puts the magnetic metals Cr, Fe and Co too low in energy beside many of their compounds, so one that has been made can seem unstable, most of all where that element is among its competing phases.", "r²SCAN can give a metal moments that are too large, or that the real one lacks, and can choose the wrong order."], "caution": "The crystal's structure or ground state is in some doubt; see the notes after the results.", "structure": {"cell": {"a": 5.33, "b": 6.488, "c": 2.667}, "sites": [["Fe", "2a", 0, 0, 0], ["Ni", "4f", 0.25, 0.25, 0.5], ["Zn", "2b", 0.5, 0, 0]], "relaxed_in": "r²SCAN", "starting_structure": "a calculated one from the Alexandria database"}, "values": {"band_gap_eV": 0.0}, "ground_state": {"method": "r²SCAN", "program": "dft", "energy_above_hull_meV_per_atom": 53, "band_gap_eV": 0.0, "magnetic_order": "ferromagnetic"}, "notes_on_the_results": {"notes": ["Neither spin has a gap at the Fermi level in HSE06.", "The remaining notes are on the crystal's structure and ground state.", "Another structure of this formula, one from Alexandria in space group P4/mmm, lies 26 meV per atom below the crystal."]}, "run_times": {"this_property": ["HSE06 single point with band energies (4 atoms, 432 k-points, bands at 10 k-points, spin-polarised): 54 s on 16 vCPUs (Intel Xeon).", "HSE06 single point (4 atoms, 432 k-points, spin-polarised): 16 s on 16 vCPUs (Intel Xeon).", "Together these used 19 vCPU-minutes."]}}